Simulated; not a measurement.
{"formula": "Cs3InCl4", "space_group": "Cmcm", "property": "Bader charges", "method": {"name": "r²SCAN+rVV10, with Bader's analysis of the density", "program": "our DFT code", "known_error": "In our tests on over 100 crystals, our DFT code's and VASP's mean charges of an element differed by 0.01 e in the median, and by about 0.3 e at most, in perchlorates, where our DFT code's match a calculation with all the electrons."}, "notes": ["A Bader charge is not an oxidation state: in a salt it's usually smaller, and in an alloy it also counts how the atoms share the space.", "Our own script averages the atoms' charges, and gives any maximum of the density on a bond between two like atoms of a non-metal or metalloid to those atoms.", "The remaining notes are on the crystal's structure and ground state.", "The gap of a halide in r²SCAN+rVV10 is typically 25 to 35% too narrow, by our tests."], "caution": "The crystal's structure or ground state is in some doubt; see the notes after the results.", "values": {"mean_charges_e": {"Cs": 0.85, "In": 0.71, "Cl": -0.81}, "mean_basin_volumes_Å3": {"Cs": 35.4, "In": 32.0, "Cl": 32.7}}, "structure": {"cell": {"a": 11.36, "b": 8.285, "c": 11.431}, "sites": [["Cs", "4c", 0, 0.0752, 0.25], ["Cs", "8e", 0.2635, 0, 0], ["In", "4c", 0, 0.5941, 0.25], ["Cl", "8f", 0, 0.2346, 0.527], ["Cl", "8g", 0.2276, 0.7592, 0.25]], "relaxed_in": "r²SCAN+rVV10", "starting_structure": "a calculated one from the Alexandria database"}, "ground_state": {"method": "r²SCAN+rVV10", "program": "our DFT code", "energy_above_hull_meV_per_atom": 34, "magnetic_order": "none"}, "notes_on_the_results": {"notes": ["The remaining notes are on the crystal's structure and ground state.", "The crystal's relaxation moved far from the starting structure."]}, "run_times": {"this_property": ["Our DFT code, r²SCAN+rVV10 single point with Bader charges (16 atoms, 96 k-points): 19 s on 16 vCPUs (Intel Xeon)."]}}